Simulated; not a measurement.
{"formula": "InSnS3", "space_group": "P-31m", "property": "relaxed structure and formation energy", "method": {"name": "r²SCAN+rVV10", "program": "dft", "known_error": "On layered crystals in our tests, it missed measured formation enthalpies by 0.08 eV per atom and volumes by 1.9% on average. Its competing phases and elements may have used any of our builds. Put on one zero, their energies agreed within 0.13 meV per atom in nine of ten, but about one magnetic run in fifty ended in another state."}, "notes": ["The values with spin–orbit coupling rest on a further run, with no atom moved. All the others leave it out.", "The hull is built from a list of measured and predicted phases of these elements, in the same method. Most of those were relaxed by a learned potential and then loosely by DFT, which in a few left the potential's cell as it was.", "The formation energy is relative to fcc In, grey Sn and orthorhombic S₈.", "Our list of phases has no other structure of this formula, so none was compared."], "caution": "Some of these results are doubtful; see the notes after them.", "structure": {"cell": {"a": 6.499, "c": 6.715}, "sites": [["In", "2c", "1/3", "2/3", 0], ["Sn", "2e", 0, 0, 0.1982], ["S", "6k", 0.3683, 0, 0.2547]], "relaxed_in": "r²SCAN+rVV10", "before_relaxation": {"source": "a guess, made by putting other elements into a structure that a learned potential had relaxed, and scaling its cell", "space_group": "P-31m", "cell": {"a": 6.44, "c": 7.353}, "sites": [["In", "2c", "1/3", "2/3", 0], ["Sn", "2e", 0, 0, 0.1519], ["S", "6k", 0.3346, 0, 0.2373]]}}, "values": {"formation_energy_eV_per_atom": -0.492, "energy_above_hull_meV_per_atom": 156, "cohesive_energy_eV_per_atom": 3.56, "band_gap_eV": 0.58, "gap_is_direct": false, "least_direct_gap_eV": 1.38, "density_g_per_cm3": 4.46, "volume_Å3_per_atom": 24.56, "magnetic_order": "none", "formation_energy_with_spin_orbit_eV_per_atom": -0.49, "band_gap_with_spin_orbit_eV": 0.58, "least_direct_gap_with_spin_orbit_eV": 1.36, "dimensions_of_bonding": 2, "is_polar": false, "nearest_neighbours_Å": {"Sn–S": 2.42, "In–S": 2.68}, "neighbours": {"In": "6 S at 2.68 Å [InS₆ octahedron, angles 84 to 102°]", "Sn": "3 S at 2.42 Å and 1 Sn at 2.66 Å [SnS₃, with angles of 118°]", "S": "1 Sn at 2.42 Å and 2 In at 2.68 Å"}, "shortest_distances_of_other_pairs_Å": {"In–In": 3.75, "In–Sn": 3.98}, "lowest_mixture_of_other_formulas": [{"formula": "In2S3", "space_group": "I4_1/amd", "share_of_atoms": 0.5, "formation_energy_eV_per_atom": -0.772, "structure_is_from": "the Materials Project"}, {"formula": "Sn2S3", "space_group": "Pnma", "share_of_atoms": 0.5, "formation_energy_eV_per_atom": -0.523, "structure_is_from": "the Materials Project"}], "energy_above_that_mixture_meV_per_atom": 156}, "notes_on_the_results": {"notes": ["DFT reaches this structure both by itself and after a learned potential has taken the relaxation's first steps. No distortion of lower symmetry was looked for, except any that an order of spins or orbitals brings, so the crystal may be unstable against one.", "With a gap as narrow as this crystal's, r²SCAN+rVV10 can put the wrong valley lowest, as it does in Ge.", "Through its 6 S, In shares edges with 3 In, and corners with 6 Sn. Through its 3 S, Sn shares corners with 6 In.", "The strongest bonds, judged by their lengths, form layers, and the shortest contact between those is S–S at 3.71 Å.", "No moments survive from a start with parallel spins.", "The band gap is indirect, from M to Γ. The least direct gap lies at Γ.", "At its size, the gap in r²SCAN+rVV10 is typically 20 to 40% too narrow, by our tests, and can be under half the real one."]}, "run_times": {"relaxation_and_ground_state": ["The learned potential PET-MAD, first guess at the structure, which DFT may not use (10 atoms): 19 s on 4 vCPUs (Intel Xeon).", "r²SCAN+rVV10 single point, 3 runs (10 atoms): from 8 s (48 k-points, spin-polarised) to 10 s (4×4×4 k-mesh, spin-polarised) on 4 vCPUs (AMD EPYC), summing to 27 s.", "r²SCAN+rVV10 relaxation, 2 runs (10 atoms): 5 s (192 k-points, 2 steps) and 12 s (81 k-points, 8 steps) on 16 vCPUs (AMD EPYC).", "r²SCAN+rVV10 relaxation, 2 runs (10 atoms): 12 s (4×4×4 k-mesh, 2 steps) and 20 s (3×3×3 k-mesh, 9 steps) on 4 vCPUs (AMD EPYC).", "r²SCAN+rVV10 single point with band energies (10 atoms, 5×5×5 k-mesh, bands at 95 k-points): 7 s on 16 vCPUs (AMD EPYC).", "r²SCAN+rVV10 single point with band energies (10 atoms, 5×5×5 k-mesh, bands at 22 k-points): 15 s on 4 vCPUs (Intel Xeon).", "r²SCAN+rVV10+SOC single point with band energies (10 atoms, 4×4×4 k-mesh, bands at 11 k-points): 8 s on 16 vCPUs (AMD EPYC).", "Together these used 15 vCPU-minutes."]}}